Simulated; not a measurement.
{"formula": "Na2BaSiS4", "space_group": "I-42m", "property": "relaxed structure and formation energy", "method": {"name": "r²SCAN+rVV10", "program": "dft"}, "notes": ["A learned potential took the relaxation's first steps, and DFT finished it. No distortion of lower symmetry was looked for, except any that an order of spins or orbitals brings, so the crystal may be unstable against one.", "The hull is built from a list of measured and predicted phases of these elements, in the same method. Most of those were relaxed by a learned potential and then loosely by DFT, which in a few left the potential's cell as it was.", "The formation energy is relative to bcc Na, bcc Ba, diamond Si and orthorhombic S₈.", "Our list of phases has no other structure of this formula, so none was compared.", "The gap in r²SCAN+rVV10 is typically 20 to 30% too narrow, by our tests."], "values": {"formation_energy_eV_per_atom": -1.538, "energy_above_hull_meV_per_atom": 14, "cohesive_energy_eV_per_atom": 4.24, "band_gap_eV": 3.3, "gap_is_direct": true, "least_direct_gap_eV": 3.3, "density_g_per_cm3": 2.91, "volume_Å3_per_atom": 24.19, "magnetic_order": "none", "dimensions_of_bonding": 3, "is_polar": false, "nearest_neighbours_Å": {"Si–S": 2.14, "Na–S": 2.7, "Ba–S": 3.26}, "neighbours": {"Na": "4 S at 2.70 Å [NaS₄, with angles of 95 and 147°]", "Ba": "8 S (4 at 3.26 and 4 at 3.41 Å) [BaS₈ triangular dodecahedron]", "Si": "4 S at 2.14 Å [SiS₄ tetrahedron]", "S": "1 Si at 2.14 Å, 2 Na at 2.70 Å and 2 Ba at 3.26 and 3.41 Å"}, "shortest_distances_of_other_pairs_Å": {"Na–Na": 3.91, "Ba–Si": 3.91}, "lowest_mixture_of_other_formulas": [{"formula": "Na4SiS4", "space_group": "Pnma", "share_of_atoms": 0.562, "formation_energy_eV_per_atom": -1.267, "structure_is_by_analogy": true}, {"formula": "Ba2SiS4", "space_group": "P2_1/m", "share_of_atoms": 0.438, "formation_energy_eV_per_atom": -1.919, "structure_is_by_analogy": true}], "energy_above_that_mixture_meV_per_atom": 14}, "structure": {"cell": {"a": 7.031, "c": 7.829}, "sites": [["Na", "4d", 0, 0.5, 0.25], ["Ba", "2a", 0, 0, 0], ["Si", "2b", 0, 0, 0.5], ["S", "8i", 0.1787, 0.1787, 0.3486]], "relaxed_in": "r²SCAN+rVV10", "before_relaxation": {"source": "a calculated one, made by putting other elements into a structure from the Materials Project or the Crystallography Open Database and relaxing it with the learned potential PET-OMat", "space_group": "I-42m", "cell": {"a": 7.11, "c": 7.963}, "sites": [["Na", "4d", 0, 0.5, 0.25], ["Ba", "2a", 0, 0, 0], ["Si", "2b", 0, 0, 0.5], ["S", "8i", 0.1765, 0.1765, 0.3478]]}}, "notes_on_the_results": {"notes": ["Through its 4 S, Na shares edges with 4 Ba, and corners with 4 Na (Na–S–Na 134°) and 4 Si. Through its 8 S, Ba shares edges with 8 Na and 2 Si, and corners with 8 Ba and 4 Si. Through its 4 S, Si shares edges with 2 Ba, and corners with 8 Na and 4 Ba.", "No moments survive from a start with parallel spins.", "The band gap is direct, at the zone-boundary point k = (0, 0, 1). Here k is in the reciprocal axes of the conventional cell."], "on_the_method": {"known_error": "On compounds with a large volume per atom in our tests, it missed measured formation enthalpies by 0.06 eV per atom and volumes by 1.7% on average. Its competing phases and elements may have used any of our builds. Put on one zero, their energies agreed within 0.13 meV per atom in nine of ten, but about one magnetic run in fifty ended in another state."}}, "run_times": {"relaxation_and_ground_state": ["The learned potential PET-MAD, first guess at the structure, which DFT may not use (8 atoms): 7 s on 4 vCPUs (AMD EPYC).", "r²SCAN+rVV10 single point, 2 runs (8 atoms): 13 s (192 k-points) and 15 s (75 k-points, spin-polarised) on 4 vCPUs (Intel Xeon).", "r²SCAN+rVV10 relaxation (8 atoms, 75 k-points, 5 steps): 12 s on 4 vCPUs (Intel Xeon).", "r²SCAN+rVV10 single point with band energies, 3 runs (8 atoms, 75 k-points): from 12 s (bands at 59 k-points) to 12 s (bands at 15 k-points) on 4 vCPUs (Intel Xeon), summing to 36 s.", "Together these used 5.5 vCPU-minutes."]}}